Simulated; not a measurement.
{"formula": "SmAg2Si2", "space_group": "I4/mmm", "property": "surface energy and work function", "of": {"face": "(0 0 1)", "termination": "half a plane of Ag, with Si at 1.52 Å beneath it as cut"}, "method": {"name": "r²SCAN on a slab", "program": "our DFT code", "known_error": "In our r²SCAN tests, work functions were 0.2 eV too low on average and up to 0.7 (37 faces of 16 crystals), and five elements' mean surface energies within 21% of measurement; compounds' are untested."}, "notes": ["The surface stress is rough: in our test on one face of a metal, it went from 0.8 to 1.9 N/m with the mesh and the thickness.", "The cut leaves half of one plane on each side, and a face that ends in a whole plane can have very different values.", "The cut breaks 22.8 Ag–Si (2.59 Å), 22.8 Sm–Ag (3.39 Å) and 11.4 Ag–Ag (2.96 Å) bonds per nm², for the two new faces together.", "The slab is bare and stoichiometric. A learned potential (PET-OMat) chose its cut and starting positions, from which r²SCAN relaxed it. A reconstruction may have been missed, and no other thickness was tried.", "The remaining notes are on the crystal's structure and ground state.", "Sm is calculated as trivalent, with its 4f electrons held in the core, so their moment and levels are left out. Its PAW file is pslibrary's, regenerated with an added f projector that was set by agreement with VASP."], "structure": {"cell": {"a": 4.188, "c": 10.688}, "sites": [["Sm", "2a", 0, 0, 0], ["Ag", "4d", 0, 0.5, 0.25], ["Si", "4e", 0, 0, 0.3923]], "relaxed_in": "r²SCAN", "starting_structure": "a measured one from the Crystallography Open Database", "slab": {"atoms": 30, "thickness_A": 16.0, "surface_cell": {"a": 5.92, "b": 5.92, "gamma": 90.0}}}, "values": {"surface_energy_J_per_m2": 1.3, "work_function_eV": 3.59, "tensile_surface_stress_averaged_over_directions_N_per_m": -0.1, "outer_atoms_move_out_from_slab_middle_A": {"Ag": -0.43}}, "ground_state": {"method": "r²SCAN", "program": "our DFT code", "energy_above_hull_meV_per_atom": 0, "magnetic_order_without_4f_moments": "none"}, "notes_on_the_results": {"notes": ["Another cut of this face gives 1.34 J/m², as the mean of its two sides."]}, "run_times": {"this_property": ["The learned potential PET-OMat, first guess at the structure, which DFT may not use (5 atoms): 11 s on 4 vCPUs (AMD EPYC).", "The learned potential PET-OMat, screening and relaxations of candidate slabs, 3 runs (at most 112 atoms): from 31 s (1 face) to 2.1 min (12 faces) on 16 vCPUs (AMD EPYC), summing to 3.1 min.", "Our DFT code, r²SCAN relaxation in a fixed cell, 5 runs (cell with vacuum): from 17 s (15 atoms, 81 k-points, 4 steps) to 86 s (40 atoms, 30 k-points, 5 steps) on 16 vCPUs (AMD EPYC), summing to 3.9 min.", "Our DFT code, r²SCAN single point, 6 runs: from 19 s (10 atoms, 1,300 k-points) to 89 s (40 atoms, 63 k-points, cell with vacuum) on 16 vCPUs (AMD EPYC), summing to 4.5 min.", "Our DFT code, r²SCAN single point, 4 runs: from 15 s (5 atoms, 13×13×13 k-mesh) to 59 s (5 atoms, 2,340 k-points) on 4 vCPUs (AMD EPYC), summing to 2.8 min.", "Together these used 3.3 vCPU-hours.", "These runs were for 5 cuts of its faces together."]}}